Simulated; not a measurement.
{"material": "C2/c Ta₂O₅(110) on Im-3m Ta(110)", "what": "A dielectric film's permittivity, and the inverse capacitance of its ideal interface, calculated in r²SCAN+rVV10", "check_against_measurements": "The interface capacitance from this method failed its check against measurements, so it is only an ideal, abrupt interface's and shouldn't be taken for a real device's. On six measured capacitors it did worse than guessing, being about 60 m²/F too low for two of amorphous Al₂O₃, for which sapphire stood in, and from 7 too low to 9 too high for the others. The permittivities were far better than guessing, but also missed the bars that were set beforehand: the static one through a few crystals with soft modes, and the electronic one narrowly.", "cell": {"method": "Both lattices are from r²SCAN+rVV10 in VASP, and the electrode is strained to fit the film. This is the pair's smallest fit, whose faces needn't be those that would grow. The learned potential PET-MAD, with D3's dispersion, relaxed 32 placings and chose the endings and how the two lie. r²SCAN+rVV10 in our DFT code then relaxed the stack to 0.01 eV/Å, within any symmetry that it nearly had, and with the electrode's last 3 Å held where that potential left it. The DFT runs have no spin. It wasn't searched for unstable modes, and nothing tests whether the two would react.", "film": {"bulk_lattice_lengths_A": [12.798, 4.838, 5.511], "atoms": 140, "thickness_between_outer_atoms_A": 22.2, "plane_at_the_interface_before_relaxing": "4 O and 2 Ta"}, "electrode": {"bulk_lattice_lengths_A": [3.294, 3.294, 3.294], "atoms": 50, "thickness_between_outer_atoms_A": 9.7, "plane_at_the_interface_before_relaxing": "10 Ta", "strain_in_the_plane": "+0.0% and −4.4%"}, "shortest_distance_across": "2.05 Å, from the electrode's Ta to the film's O"}, "warnings": ["This is the B form of Ta₂O₅, which is made under pressure, and not the form of usual films."], "with_frozen_ions": {"method": "r²SCAN+rVV10, with electrons and then holes drawn in by a charged sheet over the film. The ions are frozen.", "program": "our DFT code", "no_value": "The gate changed the filling of the film's own levels by more than our limit, which is 2% of the added carriers, with both electrons and holes. That says nothing of a real stack's leakage, since this functional's gaps are too narrow and the levels may belong to the film's cut faces."}, "bulk_crystal": {"method": "The dielectric response of the film's bulk crystal in r²SCAN+rVV10, along the film's normal, at 0 K and in a fixed cell", "program": "our DFT code", "known_error": "Against measurements, the electronic value was 5% too high on average (41 crystals). The static one was a median of 5% off (43), but up to 60% too high where a mode is soft, and over three times too high in rutile.", "pressure_at_this_lattice_GPa": 0.1, "static_permittivity": 28.9, "electronic_permittivity": 5.05}, "structure": {"about": "As relaxed above. The first 140 atoms are the film's.", "cell_in_the_plane_A": [[5.511, 0.0], [2.341, 13.31]], "symbols": "O Ta O O O Ta O O Ta O O O Ta O O Ta O O O Ta O O Ta O O O Ta O O Ta O O O Ta O O Ta O O O Ta O O Ta O O O Ta O O Ta O O O Ta O O Ta O O O Ta O O Ta O O O Ta O O Ta O O O Ta O O Ta O O O Ta O O Ta O O O Ta O O Ta O O O Ta O O Ta O O O Ta O O Ta O O O Ta O O Ta O O O Ta O O Ta O O O Ta O O Ta O O O Ta O O Ta O O O Ta O Ta Ta Ta Ta Ta Ta Ta Ta Ta Ta Ta Ta Ta Ta Ta Ta Ta Ta Ta Ta Ta Ta Ta Ta Ta Ta Ta Ta Ta Ta Ta Ta Ta Ta Ta Ta Ta Ta Ta Ta Ta Ta Ta Ta Ta Ta Ta Ta Ta Ta", "positions_A": "0.81 4.86 38.95; 5.84 6.65 38.32; 1.83 1.83 38.82; 4.88 2.26 37.89; 4.15 6.43 37.76; 1.02 3.35 37.72; 3.09 0.13 36.95; 2.58 3.98 36.85; 4.74 1.05 36.43; 5.38 4.30 36.39; 1.03 1.88 36.01; 3.75 2.21 35.28; 3.82 4.35 35.35; 3.54 6.19 35.21; 6.23 6.58 34.31; 1.93 1.80 34.23; 2.04 3.90 34.21; 4.79 4.14 33.57; 0.37 1.77 33.27; 1.06 5.20 33.06; 3.12 1.99 32.69; 2.58 5.92 32.29; 4.67 2.73 32.00; 5.34 6.11 31.79; 0.96 3.75 31.52; 3.71 4.02 30.86; 3.81 6.14 30.76; 5.05 1.36 30.72; 2.28 1.70 29.83; 1.91 3.57 29.78; 2.01 5.68 29.67; 4.76 5.94 29.02; 0.38 3.57 28.77; 2.66 0.34 28.54; 3.13 3.76 28.24; 4.19 1.05 27.79; 4.66 4.48 27.49; 1.44 1.25 27.27; 0.95 5.53 27.01; 3.70 5.79 26.35; 5.42 1.25 26.25; 5.04 3.12 26.21; 2.28 3.46 25.32; 1.90 5.33 25.27; 3.62 0.79 25.18; 0.87 1.05 24.52; 5.87 5.33 24.26; 2.67 2.10 24.03; 3.11 5.53 23.72; 4.22 2.82 23.32; 4.65 6.25 22.99; 1.47 3.03 22.75; 2.59 0.64 22.53; 5.34 0.91 21.86; 5.42 3.04 21.78; 5.02 4.89 21.72; 2.15 5.23 20.69; 3.62 0.36 20.80; 3.63 2.60 20.70; 0.81 2.91 19.99; 2.03 0.46 19.82; 2.72 3.78 19.51; 4.71 0.70 19.24; 4.24 4.71 19.03; 0.85 1.33 18.56; 1.89 5.09 17.74; 2.44 2.57 18.03; 5.33 2.64 17.26; 5.58 4.58 17.68; 5.09 6.54 17.17; 4.73 11.51 38.95; 4.25 13.30 38.32; 5.76 8.48 38.82; 3.30 8.92 37.89; 2.56 13.09 37.76; 4.95 10.01 37.72; 1.51 6.79 36.95; 6.51 10.63 36.86; 3.16 7.70 36.44; 3.80 10.96 36.39; 4.96 8.54 36.02; 2.17 8.86 35.28; 2.24 11.01 35.35; 7.47 12.84 35.21; 4.65 13.24 34.31; 5.86 8.45 34.23; 5.97 10.55 34.21; 3.21 10.79 33.58; 4.30 8.42 33.27; 5.00 11.86 33.06; 1.54 8.65 32.69; 6.52 12.57 32.29; 3.09 9.38 32.01; 3.76 12.77 31.79; 4.90 10.41 31.53; 2.14 10.67 30.86; 2.24 12.80 30.76; 3.47 8.01 30.72; 6.21 8.35 29.82; 5.85 10.23 29.79; 5.96 12.34 29.67; 3.20 12.59 29.02; 4.32 10.22 28.77; 1.05 6.99 28.53; 1.57 10.42 28.24; 2.57 7.71 27.78; 3.10 11.13 27.51; 5.33 7.90 27.26; 4.90 12.18 27.01; 2.14 12.44 26.36; 3.79 7.90 26.24; 3.45 9.78 26.20; 6.20 10.11 25.30; 5.87 11.99 25.29; 2.00 7.45 25.15; 4.75 7.70 24.50; 4.34 11.97 24.26; 6.54 8.75 23.99; 7.10 12.20 23.74; 2.56 9.47 23.27; 3.14 12.89 23.01; 5.29 9.64 22.72; 6.44 7.29 22.47; 3.67 7.52 21.81; 3.74 9.67 21.72; 3.47 11.56 21.67; 6.26 11.83 20.77; 1.92 7.09 20.73; 1.97 9.21 20.67; 4.70 9.45 19.95; 5.85 7.03 19.70; 6.48 10.42 19.39; 3.04 7.40 19.14; 2.62 10.95 18.67; 4.70 7.98 18.50; 5.44 11.62 18.30; 6.27 9.11 17.88; 4.02 8.87 16.75; 3.74 12.04 17.63; 1.43 0.64 16.74; 5.88 7.93 6.00; 5.01 9.26 8.28; 5.86 7.91 10.66; 4.95 9.23 13.06; 5.79 8.04 15.62; 6.90 10.59 6.00; 6.03 11.92 8.28; 6.89 10.57 10.67; 6.02 11.90 13.01; 6.83 10.72 15.51; 2.41 13.25 6.00; 4.71 1.27 8.28; 2.40 13.26 10.65; 4.71 1.32 13.05; 2.35 13.21 15.23; 1.08 2.61 6.00; 5.72 3.94 8.28; 1.09 2.62 10.67; 5.77 3.92 13.07; 1.18 2.58 15.50; 2.10 5.27 6.00; 1.23 6.60 8.28; 2.10 5.27 10.67; 1.21 6.61 13.12; 2.15 5.23 15.67; 3.12 7.93 6.00; 2.25 9.26 8.28; 3.09 7.94 10.67; 2.18 9.28 13.10; 2.98 7.84 15.31; 4.14 10.59 6.00; 3.27 11.92 8.28; 4.14 10.59 10.66; 3.25 11.92 13.00; 4.08 10.54 15.37; 5.16 13.25 6.00; 1.95 1.27 8.28; 5.16 13.25 10.63; 1.97 1.30 13.03; 2.83 -0.02 15.26; 3.84 2.61 6.00; 2.97 3.94 8.28; 3.84 2.61 10.66; 3.01 3.94 13.09; 3.96 2.71 15.58; 4.86 5.27 6.00; 3.99 6.60 8.28; 4.86 5.26 10.67; 3.95 6.58 13.01; 4.84 5.38 15.28"}, "notes_on_the_results": {"warnings": ["At the interface, 1 O of the film's atoms lost at least half of their bonds within it."]}, "run_times": ["structure search with the learned potential PET-MAD and D3 (190 atoms): 675 s on 16 vCPUs (AMD EPYC).", "r²SCAN+rVV10 relaxation of the stack in our DFT code (190 atoms): 4,297 s on 32 vCPUs (AMD EPYC).", "r²SCAN+rVV10 gating of the stack with frozen ions in our DFT code, 2 runs (190 atoms): 786 to 911 s each on 32 vCPUs (AMD EPYC).", "r²SCAN+rVV10 dielectric response of the bulk crystal in our DFT code (14 atoms): 169 s on 16 vCPUs (AMD EPYC)."]}